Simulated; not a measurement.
{"material": "amorphous Al₀.₆Er₀.₄O₁.₅ on GaN", "family": "amorphous insulators on GaN and silicon carbide", "design": {"channel": "GaN", "host": "Al", "guest": "Er", "share": 0.4, "nitrogen": 0}, "what": "one periodic stack of amorphous Al₀.₆Er₀.₄O₁.₅ and GaN(0001), with two interfaces", "formula": "Al29Er19Ga120H18N120O81", "method": "Quenched from the melt with the learned potential PET-MAD, and partly relaxed in r²SCAN (our DFT code) with the channel's inner planes held. The barriers use this stack's line-up, HSE06 edges for the channel, and dielectric-dependent PBE0 edges for the vibrating glass. The channel is two mirrored halves, whose backs are capped with hydrogen and face each other across a gap.", "check_against_measurements": {"summary": "Barriers for holes were compared with 18 photoemission values from three groups, mostly of simple oxides on GaN. A change of insulator within one group's values was 0.63 eV off, against 1.03 eV for predicting no change, but among the metal oxides alone it was hardly better than predicting no change. Barriers for electrons failed the same check (1.6 eV off, no better than no change), and oxynitrides, the interface's own dipole and the other properties are unchecked.", "properties": {"barrier for holes": {"bar": "missed, with an error in a change of 0.63 eV, where 0.5 was allowed and predicting no change gives 1.03", "least_change_taken_as_resolved": "0.65 eV"}}, "failed": {"barrier for electrons": "an error in a change of 1.63 eV, against a bar of 0.50 and 1.60 for predicting no change"}}, "known_limit": "Against 12 measured cases on GaN and SiC, ten of this method's conduction edges were within about 0.8 eV, as often high as low. MgO's was about 3 eV too low, and that of an oxide of Al and Ti 1.5 eV too high. So a change in the barrier for electrons between insulators was no better than predicting none. Where our DFT code holds a lanthanide's 4f shell in the core, it uses pslibrary's PAW files with an added f projector. That projector was set by agreement with VASP, so a repeat in VASP isn't wholly independent.", "caveats": ["The learned potential treated Er as Y. DFT has Er with its 4f shell in the core, so the edges leave out any 4f levels.", "By our own rule, a cell is partly crystallised if its cations' strongest Bragg peak is over half a perfect crystal's. Glassy ones have 0.15 to 0.4 of it, and some lie between.", "The hybrid's gaps of these glasses can miss those of real films by about 2 eV either way. Silica's is 9.9 eV against a measured 8.9 (Afanas'ev and Stesmans, 2000), and MgO's barriers on GaN are 2.3 eV for holes and 0.1 for electrons, against a measured 1.2 and 2.8 (Supardan and colleagues, 2019)."], "against_photoemission": "This very pair wasn't compared. In the check's Al₂O₃ on GaN, the insulator's conduction edge over the channel's valence edge is 0.13 eV above the median of 3 series of measurements (whose values span 0.8 eV), and the barrier for holes is within 0.1 eV of the median of 2 series of measurements (whose values span 0.8 eV). In the check's Al₀.₆₄Ti₀.₃₆O₁.₆₈ on GaN, the insulator's conduction edge over the channel's valence edge is 1.55 eV above one group's measured value, and the barrier for holes is 0.66 eV above one group's measured value. This design may miss by another amount.", "quench_ps": 13.8, "partly_crystallised": false, "strongest_bragg_peak_of_the_cations": 0.342, "barriers_ev": {"electrons": 2.014, "holes": 1.375}, "r2scan_gap_at_one_k_point_ev": 2.217, "largest_force_left_ev_angstrom": 0.08, "structure_from_learned_potential": {"lattice_angstrom": [[9.567, 5.524, 0.0], [-9.567, 5.524, 0.0], [0.0, 0.0, 46.715]], "sites_fractional": [["Ga", 0.0119, 0.5054, 0.6038], ["Ga", 0.1669, 0.8304, 0.5957], ["Ga", 0.0053, 0.9999, 0.5974], ["Ga", 0.1775, 0.3345, 0.6041], ["Ga", 0.3421, 0.6663, 0.601], ["Ga", 0.3341, 0.1605, 0.6018], ["Ga", 0.509, 0.5002, 0.6022], ["Ga", 0.6762, 0.8391, 0.5999], ["Ga", 0.5008, 0.9996, 0.6007], ["Ga", 0.6706, 0.3299, 0.6014], ["Ga", 0.8354, 0.6668, 0.599], ["Ga", 0.8448, 0.1712, 0.5986], ["N", 0.1748, 0.6654, 0.5865], ["N", 0.3364, 0.9991, 0.5854], ["N", 0.1727, 0.1685, 0.5871], ["N", 0.3422, 0.4998, 0.588], ["N", 0.5058, 0.8345, 0.5873], ["N", 0.503, 0.3303, 0.5883], ["N", 0.6688, 0.668, 0.5868], ["N", 0.8399, 0.0031, 0.5851], ["N", 0.6716, 0.1652, 0.5874], ["N", 0.8391, 0.4985, 0.5885], ["N", 0.9998, 0.8311, 0.5844], ["N", 0.0132, 0.3407, 0.5879], ["Ga", 0.1675, 0.665, 0.5449], ["Ga", 0.3344, 0.001, 0.5444], ["Ga", 0.1682, 0.1682, 0.5453], ["Ga", 0.3343, 0.4994, 0.5459], ["Ga", 0.5003, 0.8333, 0.5454], ["Ga", 0.5001, 0.3329, 0.5458], ["Ga", 0.6661, 0.6665, 0.545], ["Ga", 0.8337, 0.0002, 0.5441], ["Ga", 0.667, 0.1663, 0.5452], ["Ga", 0.8347, 0.4993, 0.5458], ["Ga", 0.9994, 0.8331, 0.5435], ["Ga", 0.0033, 0.3355, 0.5459], ["N", 0.0, 0.5, 0.5313], ["N", 0.1667, 0.8333, 0.5313], ["N", 0.0, 0.0, 0.5313], ["N", 0.1667, 0.3333, 0.5313], ["N", 0.3333, 0.6667, 0.5313], ["N", 0.3333, 0.1667, 0.5313], ["N", 0.5, 0.5, 0.5313], ["N", 0.6667, 0.8333, 0.5313], ["N", 0.5, 0.0, 0.5313], ["N", 0.6667, 0.3333, 0.5313], ["N", 0.8333, 0.6667, 0.5313], ["N", 0.8333, 0.1667, 0.5313], ["Ga", 0.0, 0.5, 0.4894], ["Ga", 0.1667, 0.8333, 0.4894], ["Ga", 0.0, 0.0, 0.4894], ["Ga", 0.1667, 0.3333, 0.4894], ["Ga", 0.3333, 0.6667, 0.4894], ["Ga", 0.3333, 0.1667, 0.4894], ["Ga", 0.5, 0.5, 0.4894], ["Ga", 0.6667, 0.8333, 0.4894], ["Ga", 0.5, 0.0, 0.4894], ["Ga", 0.6667, 0.3333, 0.4894], ["Ga", 0.8333, 0.6667, 0.4894], ["Ga", 0.8333, 0.1667, 0.4894], ["N", 0.1667, 0.6667, 0.4757], ["N", 0.3333, 1.0, 0.4757], ["N", 0.1667, 0.1667, 0.4757], ["N", 0.3333, 0.5, 0.4757], ["N", 0.5, 0.8333, 0.4757], ["N", 0.5, 0.3333, 0.4757], ["N", 0.6667, 0.6667, 0.4757], ["N", 0.8333, 1.0, 0.4757], ["N", 0.6667, 0.1667, 0.4757], ["N", 0.8333, 0.5, 0.4757], ["N", 0.0, 0.8333, 0.4757], ["N", 1.0, 0.3333, 0.4757], ["Ga", 0.1667, 0.6667, 0.4338], ["Ga", 0.3333, 1.0, 0.4338], ["Ga", 0.1667, 0.1667, 0.4338], ["Ga", 0.3333, 0.5, 0.4338], ["Ga", 0.5, 0.8333, 0.4338], ["Ga", 0.5, 0.3333, 0.4338], ["Ga", 0.6667, 0.6667, 0.4338], ["Ga", 0.8333, 1.0, 0.4338], ["Ga", 0.6667, 0.1667, 0.4338], ["Ga", 0.8333, 0.5, 0.4338], ["Ga", 0.0, 0.8333, 0.4338], ["Ga", 1.0, 0.3333, 0.4338], ["N", 0.0, 0.5, 0.4201], ["N", 0.1667, 0.8333, 0.4201], ["N", 0.0, 0.0, 0.4201], ["N", 0.1667, 0.3333, 0.4201], ["N", 0.3333, 0.6667, 0.4201], ["N", 0.3333, 0.1667, 0.4201], ["N", 0.5, 0.5, 0.4201], ["N", 0.6667, 0.8333, 0.4201], ["N", 0.5, 0.0, 0.4201], ["N", 0.6667, 0.3333, 0.4201], ["N", 0.8333, 0.6667, 0.4201], ["N", 0.8333, 0.1667, 0.4201], ["Ga", 0.0, 0.5, 0.3782], ["Ga", 0.1667, 0.8333, 0.3782], ["Ga", 0.0, 0.0, 0.3782], ["Ga", 0.1667, 0.3333, 0.3782], ["Ga", 0.3333, 0.6667, 0.3782], ["Ga", 0.3333, 0.1667, 0.3782], ["Ga", 0.5, 0.5, 0.3782], ["Ga", 0.6667, 0.8333, 0.3782], ["Ga", 0.5, 0.0, 0.3782], ["Ga", 0.6667, 0.3333, 0.3782], ["Ga", 0.8333, 0.6667, 0.3782], ["Ga", 0.8333, 0.1667, 0.3782], ["N", 0.1667, 0.6667, 0.3645], ["N", 0.3333, 1.0, 0.3645], ["N", 0.1667, 0.1667, 0.3645], ["N", 0.3333, 0.5, 0.3645], ["N", 0.5, 0.8333, 0.3645], ["N", 0.5, 0.3333, 0.3645], ["N", 0.6667, 0.6667, 0.3645], ["N", 0.8333, 1.0, 0.3645], ["N", 0.6667, 0.1667, 0.3645], ["N", 0.8333, 0.5, 0.3645], ["N", 0.0, 0.8333, 0.3645], ["N", 1.0, 0.3333, 0.3645], ["H", 0.3333, 1.0, 0.3427], ["H", 0.1667, 0.1667, 0.3427], ["H", 0.3333, 0.5, 0.3427], ["H", 0.5, 0.8333, 0.3427], ["H", 0.6667, 0.6667, 0.3427], ["H", 0.6667, 0.1667, 0.3427], ["H", 0.8333, 0.5, 0.3427], ["H", 0.0, 0.8333, 0.3427], ["H", 1.0, 0.3333, 0.3427], ["Ga", 0.9962, 0.5057, 0.0017], ["Ga", 0.1718, 0.8351, 0.9993], ["Ga", 0.0022, 0.0011, 0.9996], ["Ga", 0.1651, 0.3289, 0.999], ["Ga", 0.3245, 0.6591, 0.0014], ["Ga", 0.3277, 0.1638, 0.9997], ["Ga", 0.4929, 0.4953, 0.9976], ["Ga", 0.6612, 0.8316, 0.0001], ["Ga", 0.5011, 0.0029, 0.9996], ["Ga", 0.6682, 0.3406, 0.9998], ["Ga", 0.8316, 0.6668, 0.9991], ["Ga", 0.8339, 0.1686, 0.0073], ["N", 0.1642, 0.6683, 0.0156], ["N", 0.3363, 0.0021, 0.0138], ["N", 0.1631, 0.1636, 0.0148], ["N", 0.3307, 0.4945, 0.014], ["N", 0.4959, 0.8321, 0.0128], ["N", 0.4965, 0.3311, 0.0128], ["N", 0.661, 0.6646, 0.0125], ["N", 0.8318, 0.9988, 0.0136], ["N", 0.6679, 0.1717, 0.0137], ["N", 0.8293, 0.5031, 0.0152], ["N", 0.0014, 0.8336, 0.0126], ["N", 0.0007, 0.3371, 0.0133], ["Ga", 0.1668, 0.6677, 0.0562], ["Ga", 0.3332, 0.0001, 0.0554], ["Ga", 0.1666, 0.1663, 0.0558], ["Ga", 0.3337, 0.499, 0.0554], ["Ga", 0.4991, 0.8329, 0.0553], ["Ga", 0.4991, 0.3333, 0.0549], ["Ga", 0.6655, 0.6652, 0.0548], ["Ga", 0.8337, 0.9981, 0.0563], ["Ga", 0.665, 0.1677, 0.0563], ["Ga", 0.8327, 0.5007, 0.0561], ["Ga", 0.0006, 0.8328, 0.0548], ["Ga", 0.0027, 0.336, 0.0562], ["N", 0.0, 0.5, 0.0693], ["N", 0.1667, 0.8333, 0.0693], ["N", 0.0, 0.0, 0.0693], ["N", 0.1667, 0.3333, 0.0693], ["N", 0.3333, 0.6667, 0.0693], ["N", 0.3333, 0.1667, 0.0693], ["N", 0.5, 0.5, 0.0693], ["N", 0.6667, 0.8333, 0.0693], ["N", 0.5, 0.0, 0.0693], ["N", 0.6667, 0.3333, 0.0693], ["N", 0.8333, 0.6667, 0.0693], ["N", 0.8333, 0.1667, 0.0693], ["Ga", 0.0, 0.5, 0.1112], ["Ga", 0.1667, 0.8333, 0.1112], ["Ga", 0.0, 0.0, 0.1112], ["Ga", 0.1667, 0.3333, 0.1112], ["Ga", 0.3333, 0.6667, 0.1112], ["Ga", 0.3333, 0.1667, 0.1112], ["Ga", 0.5, 0.5, 0.1112], ["Ga", 0.6667, 0.8333, 0.1112], ["Ga", 0.5, 0.0, 0.1112], ["Ga", 0.6667, 0.3333, 0.1112], ["Ga", 0.8333, 0.6667, 0.1112], ["Ga", 0.8333, 0.1667, 0.1112], ["N", 0.1667, 0.6667, 0.1249], ["N", 0.3333, 1.0, 0.1249], ["N", 0.1667, 0.1667, 0.1249], ["N", 0.3333, 0.5, 0.1249], ["N", 0.5, 0.8333, 0.1249], ["N", 0.5, 0.3333, 0.1249], ["N", 0.6667, 0.6667, 0.1249], ["N", 0.8333, 1.0, 0.1249], ["N", 0.6667, 0.1667, 0.1249], ["N", 0.8333, 0.5, 0.1249], ["N", 0.0, 0.8333, 0.1249], ["N", 1.0, 0.3333, 0.1249], ["Ga", 0.1667, 0.6667, 0.1668], ["Ga", 0.3333, 1.0, 0.1668], ["Ga", 0.1667, 0.1667, 0.1668], ["Ga", 0.3333, 0.5, 0.1668], ["Ga", 0.5, 0.8333, 0.1668], ["Ga", 0.5, 0.3333, 0.1668], ["Ga", 0.6667, 0.6667, 0.1668], ["Ga", 0.8333, 1.0, 0.1668], ["Ga", 0.6667, 0.1667, 0.1668], ["Ga", 0.8333, 0.5, 0.1668], ["Ga", 0.0, 0.8333, 0.1668], ["Ga", 1.0, 0.3333, 0.1668], ["N", 0.0, 0.5, 0.1805], ["N", 0.1667, 0.8333, 0.1805], ["N", 0.0, 0.0, 0.1805], ["N", 0.1667, 0.3333, 0.1805], ["N", 0.3333, 0.6667, 0.1805], ["N", 0.3333, 0.1667, 0.1805], ["N", 0.5, 0.5, 0.1805], ["N", 0.6667, 0.8333, 0.1805], ["N", 0.5, 0.0, 0.1805], ["N", 0.6667, 0.3333, 0.1805], ["N", 0.8333, 0.6667, 0.1805], ["N", 0.8333, 0.1667, 0.1805], ["Ga", 0.0, 0.5, 0.2224], ["Ga", 0.1667, 0.8333, 0.2224], ["Ga", 0.0, 0.0, 0.2224], ["Ga", 0.1667, 0.3333, 0.2224], ["Ga", 0.3333, 0.6667, 0.2224], ["Ga", 0.3333, 0.1667, 0.2224], ["Ga", 0.5, 0.5, 0.2224], ["Ga", 0.6667, 0.8333, 0.2224], ["Ga", 0.5, 0.0, 0.2224], ["Ga", 0.6667, 0.3333, 0.2224], ["Ga", 0.8333, 0.6667, 0.2224], ["Ga", 0.8333, 0.1667, 0.2224], ["N", 0.1667, 0.6667, 0.2361], ["N", 0.3333, 1.0, 0.2361], ["N", 0.1667, 0.1667, 0.2361], ["N", 0.3333, 0.5, 0.2361], ["N", 0.5, 0.8333, 0.2361], ["N", 0.5, 0.3333, 0.2361], ["N", 0.6667, 0.6667, 0.2361], ["N", 0.8333, 1.0, 0.2361], ["N", 0.6667, 0.1667, 0.2361], ["N", 0.8333, 0.5, 0.2361], ["N", 0.0, 0.8333, 0.2361], ["N", 1.0, 0.3333, 0.2361], ["H", 0.3333, 1.0, 0.2579], ["H", 0.1667, 0.1667, 0.2579], ["H", 0.3333, 0.5, 0.2579], ["H", 0.5, 0.8333, 0.2579], ["H", 0.6667, 0.6667, 0.2579], ["H", 0.6667, 0.1667, 0.2579], ["H", 0.8333, 0.5, 0.2579], ["H", 0.0, 0.8333, 0.2579], ["H", 1.0, 0.3333, 0.2579], ["Al", 0.2339, 0.0396, 0.7573], ["O", 0.232, 0.5714, 0.6934], ["Al", 0.0693, 0.9138, 0.8146], ["O", 0.6014, 0.7841, 0.7882], ["O", 0.7291, 0.0474, 0.6836], ["Er", 0.5275, 0.858, 0.668], ["O", 0.6046, 0.8173, 0.8748], ["Er", 0.002, 0.8327, 0.891], ["O", 0.2376, 0.6032, 0.7551], ["O", 0.2157, 0.8324, 0.9608], ["O", 0.1458, 0.2826, 0.9613], ["Er", 0.7882, 0.9808, 0.7758], ["O", 0.9215, 0.952, 0.811], ["O", 0.9875, 0.992, 0.9592], ["O", 0.1477, 0.239, 0.8357], ["Al", 0.6051, 0.9466, 0.9396], ["O", 0.226, 0.8726, 0.819], ["O", 0.0658, 0.7261, 0.723], ["O", 0.8777, 0.1774, 0.6375], ["O", 0.3665, 0.5554, 0.8877], ["O", 0.6791, 0.492, 0.913], ["O", 0.2269, 0.3276, 0.705], ["Er", 0.5357, 0.3679, 0.7297], ["O", 0.1798, 0.5988, 0.9159], ["Al", 0.8405, 0.5292, 0.9381], ["O", 0.2956, 0.1351, 0.9611], ["O", 0.1876, 0.2507, 0.9099], ["O", 0.4651, 0.9815, 0.6396], ["Er", 0.5323, 0.8131, 0.8306], ["O", 0.9506, 0.4037, 0.7009], ["Al", 0.1975, 0.6361, 0.6613], ["Er", 0.4055, 0.5739, 0.7763], ["Al", 0.59, 0.3524, 0.8883], ["O", 0.9885, 0.6735, 0.9195], ["O", 0.8979, 0.772, 0.687], ["O", 0.6637, 0.0947, 0.7672], ["Al", 0.2189, 0.2498, 0.7999], ["O", 0.1013, 0.9999, 0.7336], ["O", 0.5518, 0.5039, 0.6419], ["Al", 0.5515, 0.3903, 0.9403], ["O", 0.749, 0.5384, 0.7553], ["O", 0.3368, 0.6483, 0.8124], ["O", 0.0623, 0.4851, 0.8139], ["O", 0.2683, 0.6073, 0.9649], ["Al", 0.047, 0.8645, 0.7098], ["Er", 0.2155, 0.4951, 0.8484], ["O", 0.0917, 0.9676, 0.8523], ["O", 0.5393, 0.0325, 0.9609], ["O", 0.7051, 0.4964, 0.6858], ["O", 0.6037, 0.6913, 0.6836], ["O", 0.0323, 0.4294, 0.8724], ["O", 0.7627, 0.8762, 0.7318], ["O", 0.3215, 0.1209, 0.6405], ["O", 0.3919, 0.3929, 0.804], ["O", 0.8734, 0.4191, 0.9133], ["Al", 0.1506, 0.6584, 0.9484], ["O", 0.8879, 0.16, 0.7363], ["O", 0.4672, 0.2452, 0.9156], ["O", 0.3455, 0.7591, 0.8611], ["O", 0.1847, 0.0749, 0.7921], ["Er", 0.2551, 0.1681, 0.8753], ["O", 0.8175, 0.6839, 0.9597], ["O", 0.6504, 0.2462, 0.8716], ["Al", 0.7303, 0.6538, 0.6684], ["Er", 0.3666, 0.4908, 0.6747], ["Er", 0.8713, 0.5312, 0.719], ["Er", 0.2735, 0.4626, 0.9303], ["Er", 0.1563, 0.6841, 0.7919], ["O", 0.2871, 0.9071, 0.7608], ["O", 0.4764, 0.3556, 0.8619], ["Al", 0.7794, 0.2344, 0.7453], ["O", 0.6826, 0.5214, 0.8158], ["Er", 0.8087, 0.275, 0.6697], ["O", 0.8739, 0.0713, 0.8654], ["O", 0.6843, 0.389, 0.9615], ["O", 0.4995, 0.8148, 0.7156], ["O", 0.6632, 0.3111, 0.6417], ["O", 0.9831, 0.5451, 0.9644], ["O", 0.1661, 0.0104, 0.9133], ["O", 0.4961, 0.2119, 0.8198], ["O", 0.4353, 0.3077, 0.6859], ["O", 0.4647, 0.4663, 0.9577], ["O", 0.961, 0.0589, 0.6852], ["Al", 0.5219, 0.3819, 0.8247], ["O", 0.8989, 0.1759, 0.807], ["Al", 0.8356, 0.0296, 0.7107], ["Er", 0.3571, 0.0109, 0.9307], ["O", 0.5489, 0.0105, 0.8275], ["Al", 0.7617, 0.9421, 0.8898], ["Al", 0.2959, 0.9534, 0.6538], ["O", 0.2243, 0.3353, 0.6422], ["Al", 0.0005, 0.3419, 0.7914], ["O", 0.0396, 0.5234, 0.6431], ["Al", 0.8582, 0.023, 0.6533], ["Al", 0.0331, 0.5652, 0.8949], ["Al", 0.571, 0.3742, 0.6612], ["Al", 0.5176, 0.1213, 0.8491], ["O", 0.1545, 0.9473, 0.679], ["O", 0.0896, 0.7143, 0.8694], ["O", 0.1512, 0.3318, 0.7771], ["O", 0.8443, 0.6965, 0.6379], ["Al", 0.8016, 0.6035, 0.7894], ["O", 0.4527, 0.8476, 0.9196], ["O", 0.8305, 0.8554, 0.9095], ["Er", 0.8411, 0.2501, 0.8875], ["O", 0.7021, 0.8784, 0.6388], ["Er", 0.2872, 0.7674, 0.7235], ["Er", 0.1072, 0.3943, 0.7279], ["Er", 0.1899, 0.166, 0.6738], ["Al", 0.6001, 0.7333, 0.7207], ["Al", 0.0039, 0.84, 0.653], ["O", 0.6822, 0.8592, 0.9597], ["O", 0.4048, 0.1869, 0.7552], ["Al", 0.9624, 0.1006, 0.8326], ["O", 0.509, 0.5639, 0.7359], ["O", 0.7369, 0.0499, 0.9147], ["Al", 0.8289, 0.8408, 0.9468], ["O", 0.9929, 0.9861, 0.6374], ["O", 0.6919, 0.2913, 0.7221], ["O", 0.1411, 0.8245, 0.6347], ["O", 0.2952, 0.8162, 0.6762], ["O", 0.3489, 0.6567, 0.6414], ["Al", 0.1519, 0.1377, 0.9412], ["Er", 0.4755, 0.0647, 0.7858], ["Al", 0.4301, 0.7365, 0.8907], ["O", 0.9232, 0.3836, 0.7621], ["O", 0.3639, 0.0212, 0.8709], ["O", 0.9726, 0.7369, 0.7965], ["Al", 0.2508, 0.8471, 0.8553]]}, "structure_after_r2scan": {"lattice_angstrom": [[9.567, 5.524, 0.0], [-9.567, 5.524, 0.0], [0.0, 0.0, 46.715]], "sites_fractional": [["Ga", 0.0115, 0.5056, 0.6038], ["Ga", 0.1656, 0.8303, 0.596], ["Ga", 0.0037, 0.9999, 0.5977], ["Ga", 0.1773, 0.3339, 0.6044], ["Ga", 0.3408, 0.6653, 0.6014], ["Ga", 0.3332, 0.16, 0.6024], ["Ga", 0.5083, 0.4999, 0.6024], ["Ga", 0.6746, 0.8388, 0.6004], ["Ga", 0.4994, 0.9987, 0.6014], ["Ga", 0.6693, 0.3294, 0.6021], ["Ga", 0.8343, 0.6665, 0.5994], ["Ga", 0.843, 0.1718, 0.5992], ["N", 0.1748, 0.6662, 0.5866], ["N", 0.3358, 0.999, 0.5857], ["N", 0.172, 0.1679, 0.5873], ["N", 0.3415, 0.4994, 0.5882], ["N", 0.5046, 0.8341, 0.5876], ["N", 0.5024, 0.3301, 0.5886], ["N", 0.6681, 0.668, 0.587], ["N", 0.8386, 0.0036, 0.5855], ["N", 0.67, 0.1651, 0.5878], ["N", 0.8379, 0.4981, 0.5889], ["N", 0.9984, 0.8312, 0.5846], ["N", 0.0122, 0.3398, 0.5882], ["Ga", 0.1677, 0.6653, 0.545], ["Ga", 0.3345, 0.0011, 0.5447], ["Ga", 0.1683, 0.1681, 0.5455], ["Ga", 0.3342, 0.4995, 0.5461], ["Ga", 0.5001, 0.8334, 0.5456], ["Ga", 0.5, 0.3328, 0.5461], ["Ga", 0.6661, 0.6667, 0.5452], ["Ga", 0.8335, 0.0004, 0.5444], ["Ga", 0.6667, 0.1663, 0.5455], ["Ga", 0.8344, 0.4993, 0.5461], ["Ga", 0.9991, 0.8331, 0.5437], ["Ga", 0.0032, 0.3353, 0.5461], ["N", 0.0, 0.5, 0.5313], ["N", 0.1667, 0.8333, 0.5313], ["N", 0.0, 0.0, 0.5313], ["N", 0.1667, 0.3333, 0.5313], ["N", 0.3333, 0.6667, 0.5313], ["N", 0.3333, 0.1667, 0.5313], ["N", 0.5, 0.5, 0.5313], ["N", 0.6667, 0.8333, 0.5313], ["N", 0.5, 0.0, 0.5313], ["N", 0.6667, 0.3333, 0.5313], ["N", 0.8333, 0.6667, 0.5313], ["N", 0.8333, 0.1667, 0.5313], ["Ga", 0.0, 0.5, 0.4894], ["Ga", 0.1667, 0.8333, 0.4894], ["Ga", 0.0, 0.0, 0.4894], ["Ga", 0.1667, 0.3333, 0.4894], ["Ga", 0.3333, 0.6667, 0.4894], ["Ga", 0.3333, 0.1667, 0.4894], ["Ga", 0.5, 0.5, 0.4894], ["Ga", 0.6667, 0.8333, 0.4894], ["Ga", 0.5, 0.0, 0.4894], ["Ga", 0.6667, 0.3333, 0.4894], ["Ga", 0.8333, 0.6667, 0.4894], ["Ga", 0.8333, 0.1667, 0.4894], ["N", 0.1667, 0.6667, 0.4757], ["N", 0.3333, 1.0, 0.4757], ["N", 0.1667, 0.1667, 0.4757], ["N", 0.3333, 0.5, 0.4757], ["N", 0.5, 0.8333, 0.4757], ["N", 0.5, 0.3333, 0.4757], ["N", 0.6667, 0.6667, 0.4757], ["N", 0.8333, 1.0, 0.4757], ["N", 0.6667, 0.1667, 0.4757], ["N", 0.8333, 0.5, 0.4757], ["N", 0.0, 0.8333, 0.4757], ["N", 1.0, 0.3333, 0.4757], ["Ga", 0.1667, 0.6667, 0.4338], ["Ga", 0.3333, 1.0, 0.4338], ["Ga", 0.1667, 0.1667, 0.4338], ["Ga", 0.3333, 0.5, 0.4338], ["Ga", 0.5, 0.8333, 0.4338], ["Ga", 0.5, 0.3333, 0.4338], ["Ga", 0.6667, 0.6667, 0.4338], ["Ga", 0.8333, 1.0, 0.4338], ["Ga", 0.6667, 0.1667, 0.4338], ["Ga", 0.8333, 0.5, 0.4338], ["Ga", 0.0, 0.8333, 0.4338], ["Ga", 1.0, 0.3333, 0.4338], ["N", 0.0, 0.5, 0.4201], ["N", 0.1667, 0.8333, 0.4201], ["N", 0.0, 0.0, 0.4201], ["N", 0.1667, 0.3333, 0.4201], ["N", 0.3333, 0.6667, 0.4201], ["N", 0.3333, 0.1667, 0.4201], ["N", 0.5, 0.5, 0.4201], ["N", 0.6667, 0.8333, 0.4201], ["N", 0.5, 0.0, 0.4201], ["N", 0.6667, 0.3333, 0.4201], ["N", 0.8333, 0.6667, 0.4201], ["N", 0.8333, 0.1667, 0.4201], ["Ga", 0.0, 0.5, 0.3782], ["Ga", 0.1667, 0.8333, 0.3782], ["Ga", 0.0, 0.0, 0.3782], ["Ga", 0.1667, 0.3333, 0.3782], ["Ga", 0.3333, 0.6667, 0.3782], ["Ga", 0.3333, 0.1667, 0.3782], ["Ga", 0.5, 0.5, 0.3782], ["Ga", 0.6667, 0.8333, 0.3782], ["Ga", 0.5, 0.0, 0.3782], ["Ga", 0.6667, 0.3333, 0.3782], ["Ga", 0.8333, 0.6667, 0.3782], ["Ga", 0.8333, 0.1667, 0.3782], ["N", 0.1667, 0.6667, 0.3645], ["N", 0.3333, 1.0, 0.3645], ["N", 0.1667, 0.1667, 0.3645], ["N", 0.3333, 0.5, 0.3645], ["N", 0.5, 0.8333, 0.3645], ["N", 0.5, 0.3333, 0.3645], ["N", 0.6667, 0.6667, 0.3645], ["N", 0.8333, 1.0, 0.3645], ["N", 0.6667, 0.1667, 0.3645], ["N", 0.8333, 0.5, 0.3645], ["N", 0.0, 0.8333, 0.3645], ["N", 1.0, 0.3333, 0.3645], ["H", 0.3333, 1.0, 0.3427], ["H", 0.1667, 0.1667, 0.3427], ["H", 0.3333, 0.5, 0.3427], ["H", 0.5, 0.8333, 0.3427], ["H", 0.6667, 0.6667, 0.3427], ["H", 0.6667, 0.1667, 0.3427], ["H", 0.8333, 0.5, 0.3427], ["H", 0.0, 0.8333, 0.3427], ["H", 1.0, 0.3333, 0.3427], ["Ga", 0.9923, 0.5053, 0.0013], ["Ga", 0.1684, 0.8345, 0.9987], ["Ga", 0.9987, 0.0007, 0.999], ["Ga", 0.1622, 0.3287, 0.9984], ["Ga", 0.321, 0.6577, 0.0006], ["Ga", 0.3237, 0.1625, 0.9994], ["Ga", 0.4892, 0.4946, 0.997], ["Ga", 0.6575, 0.8316, 0.9995], ["Ga", 0.4975, 0.0025, 0.9992], ["Ga", 0.6648, 0.3408, 0.9996], ["Ga", 0.8281, 0.6674, 0.9984], ["Ga", 0.8316, 0.1683, 0.0066], ["N", 0.1613, 0.6679, 0.0152], ["N", 0.3328, 0.0012, 0.0135], ["N", 0.1597, 0.1633, 0.0144], ["N", 0.3278, 0.4941, 0.0137], ["N", 0.4924, 0.8315, 0.0125], ["N", 0.4928, 0.3304, 0.0126], ["N", 0.6576, 0.6646, 0.0122], ["N", 0.8287, 0.9982, 0.0134], ["N", 0.6651, 0.1714, 0.0133], ["N", 0.826, 0.5035, 0.015], ["N", 0.9987, 0.8336, 0.0122], ["N", 0.9981, 0.3372, 0.0131], ["Ga", 0.1664, 0.6677, 0.0559], ["Ga", 0.3326, 1.0, 0.0551], ["Ga", 0.1661, 0.1662, 0.0555], ["Ga", 0.3333, 0.4989, 0.0551], ["Ga", 0.4985, 0.8328, 0.055], ["Ga", 0.4984, 0.3332, 0.0547], ["Ga", 0.6649, 0.6652, 0.0545], ["Ga", 0.8333, 0.998, 0.056], ["Ga", 0.6646, 0.1677, 0.056], ["Ga", 0.8322, 0.501, 0.0559], ["Ga", 0.0002, 0.8328, 0.0546], ["Ga", 0.0025, 0.336, 0.0558], ["N", 0.0, 0.5, 0.0693], ["N", 0.1667, 0.8333, 0.0693], ["N", 0.0, 0.0, 0.0693], ["N", 0.1667, 0.3333, 0.0693], ["N", 0.3333, 0.6667, 0.0693], ["N", 0.3333, 0.1667, 0.0693], ["N", 0.5, 0.5, 0.0693], ["N", 0.6667, 0.8333, 0.0693], ["N", 0.5, 0.0, 0.0693], ["N", 0.6667, 0.3333, 0.0693], ["N", 0.8333, 0.6667, 0.0693], ["N", 0.8333, 0.1667, 0.0693], ["Ga", 0.0, 0.5, 0.1112], ["Ga", 0.1667, 0.8333, 0.1112], ["Ga", 0.0, 0.0, 0.1112], ["Ga", 0.1667, 0.3333, 0.1112], ["Ga", 0.3333, 0.6667, 0.1112], ["Ga", 0.3333, 0.1667, 0.1112], ["Ga", 0.5, 0.5, 0.1112], ["Ga", 0.6667, 0.8333, 0.1112], ["Ga", 0.5, 0.0, 0.1112], ["Ga", 0.6667, 0.3333, 0.1112], ["Ga", 0.8333, 0.6667, 0.1112], ["Ga", 0.8333, 0.1667, 0.1112], ["N", 0.1667, 0.6667, 0.1249], ["N", 0.3333, 1.0, 0.1249], ["N", 0.1667, 0.1667, 0.1249], ["N", 0.3333, 0.5, 0.1249], ["N", 0.5, 0.8333, 0.1249], ["N", 0.5, 0.3333, 0.1249], ["N", 0.6667, 0.6667, 0.1249], ["N", 0.8333, 1.0, 0.1249], ["N", 0.6667, 0.1667, 0.1249], ["N", 0.8333, 0.5, 0.1249], ["N", 0.0, 0.8333, 0.1249], ["N", 1.0, 0.3333, 0.1249], ["Ga", 0.1667, 0.6667, 0.1668], ["Ga", 0.3333, 1.0, 0.1668], ["Ga", 0.1667, 0.1667, 0.1668], ["Ga", 0.3333, 0.5, 0.1668], ["Ga", 0.5, 0.8333, 0.1668], ["Ga", 0.5, 0.3333, 0.1668], ["Ga", 0.6667, 0.6667, 0.1668], ["Ga", 0.8333, 1.0, 0.1668], ["Ga", 0.6667, 0.1667, 0.1668], ["Ga", 0.8333, 0.5, 0.1668], ["Ga", 0.0, 0.8333, 0.1668], ["Ga", 1.0, 0.3333, 0.1668], ["N", 0.0, 0.5, 0.1805], ["N", 0.1667, 0.8333, 0.1805], ["N", 0.0, 0.0, 0.1805], ["N", 0.1667, 0.3333, 0.1805], ["N", 0.3333, 0.6667, 0.1805], ["N", 0.3333, 0.1667, 0.1805], ["N", 0.5, 0.5, 0.1805], ["N", 0.6667, 0.8333, 0.1805], ["N", 0.5, 0.0, 0.1805], ["N", 0.6667, 0.3333, 0.1805], ["N", 0.8333, 0.6667, 0.1805], ["N", 0.8333, 0.1667, 0.1805], ["Ga", 0.0, 0.5, 0.2224], ["Ga", 0.1667, 0.8333, 0.2224], ["Ga", 0.0, 0.0, 0.2224], ["Ga", 0.1667, 0.3333, 0.2224], ["Ga", 0.3333, 0.6667, 0.2224], ["Ga", 0.3333, 0.1667, 0.2224], ["Ga", 0.5, 0.5, 0.2224], ["Ga", 0.6667, 0.8333, 0.2224], ["Ga", 0.5, 0.0, 0.2224], ["Ga", 0.6667, 0.3333, 0.2224], ["Ga", 0.8333, 0.6667, 0.2224], ["Ga", 0.8333, 0.1667, 0.2224], ["N", 0.1667, 0.6667, 0.2361], ["N", 0.3333, 1.0, 0.2361], ["N", 0.1667, 0.1667, 0.2361], ["N", 0.3333, 0.5, 0.2361], ["N", 0.5, 0.8333, 0.2361], ["N", 0.5, 0.3333, 0.2361], ["N", 0.6667, 0.6667, 0.2361], ["N", 0.8333, 1.0, 0.2361], ["N", 0.6667, 0.1667, 0.2361], ["N", 0.8333, 0.5, 0.2361], ["N", 0.0, 0.8333, 0.2361], ["N", 1.0, 0.3333, 0.2361], ["H", 0.3333, 1.0, 0.2579], ["H", 0.1667, 0.1667, 0.2579], ["H", 0.3333, 0.5, 0.2579], ["H", 0.5, 0.8333, 0.2579], ["H", 0.6667, 0.6667, 0.2579], ["H", 0.6667, 0.1667, 0.2579], ["H", 0.8333, 0.5, 0.2579], ["H", 0.0, 0.8333, 0.2579], ["H", 1.0, 0.3333, 0.2579], ["Al", 0.2267, 0.0384, 0.7574], ["O", 0.2278, 0.5681, 0.6938], ["Al", 0.0553, 0.9103, 0.814], ["O", 0.5859, 0.7841, 0.7874], ["O", 0.7213, 0.0381, 0.6844], ["Er", 0.522, 0.8519, 0.6685], ["O", 0.5931, 0.8172, 0.8732], ["Er", 0.9937, 0.832, 0.8906], ["O", 0.2274, 0.601, 0.7545], ["O", 0.2076, 0.8298, 0.96], ["O", 0.141, 0.2827, 0.9607], ["Er", 0.7744, 0.9771, 0.7755], ["O", 0.9101, 0.952, 0.8098], ["O", 0.9807, 0.9924, 0.9587], ["O", 0.1358, 0.2383, 0.8352], ["Al", 0.5939, 0.9451, 0.9386], ["O", 0.2047, 0.865, 0.8185], ["O", 0.0559, 0.7165, 0.7221], ["O", 0.8658, 0.1756, 0.6385], ["O", 0.3524, 0.5535, 0.8871], ["O", 0.6658, 0.4862, 0.9122], ["O", 0.2194, 0.3248, 0.7044], ["Er", 0.5303, 0.3687, 0.7298], ["O", 0.163, 0.5881, 0.9157], ["Al", 0.8296, 0.5255, 0.9374], ["O", 0.2866, 0.1298, 0.9609], ["O", 0.183, 0.2496, 0.9093], ["O", 0.463, 0.9789, 0.6403], ["Er", 0.516, 0.8102, 0.8293], ["O", 0.9419, 0.3947, 0.7], ["Al", 0.1971, 0.6347, 0.6617], ["Er", 0.3907, 0.5709, 0.7762], ["Al", 0.5762, 0.3442, 0.8878], ["O", 0.9729, 0.6688, 0.9185], ["O", 0.8931, 0.7804, 0.6868], ["O", 0.6556, 0.0927, 0.7666], ["Al", 0.2081, 0.25, 0.7994], ["O", 0.0915, 0.9924, 0.7342], ["O", 0.5499, 0.5046, 0.6422], ["Al", 0.5423, 0.3869, 0.9398], ["O", 0.7361, 0.5249, 0.7552], ["O", 0.3225, 0.6487, 0.8115], ["O", 0.0521, 0.4857, 0.8125], ["O", 0.2631, 0.6048, 0.9642], ["Al", 0.0409, 0.8594, 0.7101], ["Er", 0.2006, 0.4987, 0.8474], ["O", 0.0749, 0.965, 0.8521], ["O", 0.5276, 0.0295, 0.9603], ["O", 0.7043, 0.4998, 0.6868], ["O", 0.5959, 0.6873, 0.6842], ["O", 0.0163, 0.4273, 0.871], ["O", 0.7537, 0.872, 0.7325], ["O", 0.3195, 0.1208, 0.6411], ["O", 0.3807, 0.3936, 0.8036], ["O", 0.8601, 0.4128, 0.913], ["Al", 0.1437, 0.6548, 0.948], ["O", 0.8816, 0.1558, 0.7366], ["O", 0.4593, 0.2384, 0.9159], ["O", 0.3322, 0.7553, 0.8601], ["O", 0.177, 0.0755, 0.792], ["Er", 0.2397, 0.1623, 0.874], ["O", 0.81, 0.6861, 0.9593], ["O", 0.6386, 0.2406, 0.8705], ["Al", 0.728, 0.6565, 0.669], ["Er", 0.3616, 0.4867, 0.6751], ["Er", 0.8642, 0.5192, 0.7199], ["Er", 0.264, 0.4602, 0.9291], ["Er", 0.1463, 0.6838, 0.7908], ["O", 0.2811, 0.905, 0.7604], ["O", 0.4605, 0.3433, 0.8612], ["Al", 0.7716, 0.2291, 0.7444], ["O", 0.6701, 0.5239, 0.8157], ["Er", 0.7882, 0.2588, 0.6718], ["O", 0.8596, 0.0734, 0.8641], ["O", 0.6771, 0.3904, 0.9614], ["O", 0.4891, 0.8091, 0.7153], ["O", 0.6604, 0.3111, 0.6426], ["O", 0.9761, 0.5441, 0.964], ["O", 0.1579, 0.0075, 0.9126], ["O", 0.4923, 0.2144, 0.8175], ["O", 0.4326, 0.3135, 0.6863], ["O", 0.4553, 0.463, 0.9572], ["O", 0.9596, 0.0639, 0.6854], ["Al", 0.5102, 0.3801, 0.8239], ["O", 0.8892, 0.1757, 0.8053], ["Al", 0.8332, 0.0249, 0.7112], ["Er", 0.3461, 0.0096, 0.9305], ["O", 0.5265, 0.0025, 0.8256], ["Al", 0.7509, 0.9421, 0.8884], ["Al", 0.293, 0.9527, 0.6544], ["O", 0.2229, 0.3337, 0.6426], ["Al", 0.991, 0.3424, 0.79], ["O", 0.0445, 0.5304, 0.6423], ["Al", 0.853, 0.0228, 0.6539], ["Al", 0.0189, 0.5612, 0.8944], ["Al", 0.5705, 0.3778, 0.662], ["Al", 0.5038, 0.1198, 0.8473], ["O", 0.152, 0.9479, 0.6797], ["O", 0.0805, 0.7145, 0.8698], ["O", 0.1438, 0.3343, 0.7763], ["O", 0.8421, 0.6974, 0.6383], ["Al", 0.788, 0.5992, 0.7888], ["O", 0.4407, 0.8453, 0.9186], ["O", 0.8235, 0.8579, 0.9084], ["Er", 0.8278, 0.2487, 0.8863], ["O", 0.6974, 0.8765, 0.6394], ["Er", 0.2795, 0.7631, 0.7233], ["Er", 0.102, 0.394, 0.7267], ["Er", 0.1866, 0.1661, 0.6738], ["Al", 0.5902, 0.7291, 0.7213], ["Al", 0.0011, 0.843, 0.6533], ["O", 0.6753, 0.8613, 0.959], ["O", 0.3982, 0.1857, 0.7543], ["Al", 0.9502, 0.1007, 0.8315], ["O", 0.4999, 0.5602, 0.7369], ["O", 0.7247, 0.0488, 0.9135], ["Al", 0.8216, 0.8423, 0.9458], ["O", 0.99, 0.989, 0.6376], ["O", 0.6829, 0.2833, 0.7204], ["O", 0.1387, 0.8298, 0.6347], ["O", 0.2913, 0.8139, 0.6765], ["O", 0.35, 0.6556, 0.6419], ["Al", 0.1457, 0.1367, 0.9405], ["Er", 0.4702, 0.0661, 0.7841], ["Al", 0.4204, 0.7354, 0.8895], ["O", 0.9144, 0.3834, 0.7601], ["O", 0.3496, 0.0212, 0.869], ["O", 0.9591, 0.7327, 0.7951], ["Al", 0.2388, 0.8451, 0.8543]]}, "definitions": "The barrier for holes is the channel's valence edge less the insulator's, and that for electrons is the insulator's conduction edge less the channel's. By our own rule, the glass's valence edge passes over one filled level for every 20 anions, which in oxides usually puts it 0.2 to 0.7 eV under the highest, and with nitrogen can put it further. Its conduction edge passes over up to as many empty levels that are spread over fewer than ten atoms.", "run_times": ["r²SCAN and HSE06 on the channel's crystal in our DFT code (4 atoms): 11 s on 16 vCPUs (Intel Xeon).", "melt, quench and vibrations of the glass with PET-MAD, 6 runs (110 atoms): 2,093 to 2,158 s each on 4 vCPUs (AMD EPYC).", "r²SCAN relaxation of the glass in our DFT code, 6 runs (110 atoms): 193 to 524 s each on 16 vCPUs (AMD EPYC, Intel Xeon).", "levels of the glass in our DFT code, once with HSE06 and twice with dielectric-dependent PBE0, 6 runs (110 atoms): 209 to 415 s each on 16 vCPUs (AMD EPYC, Intel Xeon).", "melt and quench of the insulator on the channel with PET-MAD, 10 runs (297 atoms): 701 to 1,843 s each on 16 vCPUs (AMD EPYC, Intel Xeon).", "r²SCAN relaxation of the stack in our DFT code, 10 runs (387 atoms): 411 to 1,306 s each on 16 vCPUs (Intel Xeon)."]}